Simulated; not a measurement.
{"formula": "Co2IrSi", "space_group": "F-43m", "property": "a calculation that gave no result", "of": {"calculation": "magnetocrystalline anisotropy", "settings": {"functional": "r2SCAN", "self-consistent": false}}, "method": {"name": "magnetocrystalline anisotropy, for the crystal as relaxed in r²SCAN", "program": "dft"}, "notes": ["The remaining notes are on the crystal's structure and ground state.", "r²SCAN puts the magnetic metals Cr, Fe and Co too low in energy beside many of their compounds, so one that has been made can seem unstable, most of all where that element is among its competing phases.", "r²SCAN can give a metal moments that are too large, or that the real one lacks, and can choose the wrong order."], "caution": "The crystal's structure or ground state is in some doubt; see the notes after the results.", "structure": {"cell": {"a": 5.752}, "sites": [["Co", "4a", 0, 0, 0], ["Co", "4c", 0.25, 0.25, 0.25], ["Ir", "4b", 0.5, 0.5, 0.5], ["Si", "4d", 0.75, 0.75, 0.75]], "relaxed_in": "r²SCAN", "starting_structure": "a calculated one from the Alexandria database"}, "ground_state": {"method": "r²SCAN", "program": "dft", "energy_above_hull_meV_per_atom": 76, "magnetic_order": "ferromagnetic"}, "notes_on_the_results": {"notes": ["No orbital moments are given, since the finest k-mesh gives K = −0.20 MJ/m³, but only to within about 1.31. Spin–orbit coupling is added to the collinear state by second variation. In r²SCAN the spin moments within atomic spheres are Co1 1.56, Co2 1.76, Ir 0.30, Si −0.04 μB. The net spin moment gives μ₀M = 0.83 T. The finest k-mesh has 19,683 points, with 40 empty bands and a smearing of 0.1 eV. By its cubic symmetry the crystal has no anisotropy of second order.", "The remaining notes are on the crystal's structure and ground state.", "The crystal's relaxation moved far from the starting structure.", "The crystal's relaxation began in space group I-4m2 with 4 atoms in the primitive cell, and ended within 0.03 Å of the higher symmetry of space group F-43m."]}, "run_times": {"this_calculation": ["r²SCAN single point with force-theorem magnetic anisotropy, 2 runs (4 atoms, 9×9×9 k-mesh, spin-polarised): 54 s and 2.5 min (18×18×18 k-mesh for the non-self-consistent bands) on 4 vCPUs (Intel Xeon).", "r²SCAN single point with force-theorem magnetic anisotropy (4 atoms, 9×9×9 k-mesh, 27×27×27 k-mesh for the non-self-consistent bands, spin-polarised): 2.0 min on 16 vCPUs (Intel Xeon).", "pymatgen, Ewald sums of magnetic dipoles: 1 s on 4 vCPUs (Intel Xeon).", "Together these used 46 vCPU-minutes."]}}